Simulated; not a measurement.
{"formula": "SrMn3Al9", "space_group": "C2/m", "property": "orbital make-up of the electronic states", "method": {"name": "r²SCAN, with Löwdin's projections of the states", "program": "our DFT code", "known_error": "In our tests on 61 crystals, our DFT code and VASP agreed within 0.05 eV on a centre and 1 point on a share nine times in ten, but another choice of orbitals often changes a share by 10 to 60% of itself, and typically moves a centre by 0.1 eV, or by 0.3 for an early metal's d and 0.7 for a metal's p."}, "notes": ["Our DFT code projects the states on free atoms' orbitals, made orthogonal by Löwdin's method, and our own script averages over energy, so counts and shares are approximate.", "A shell's centre is the mean energy of the middle 80% of its filled states, over all its element's atoms, and its marks are the means around their 10% and 90% points. Its count includes its share of the bonds, so a formally empty shell has one too.", "Energies are from the Fermi level, and states are counted down to −12 eV, or −17 for Al 3p. A shell may have gaps between its marks, so its centre is a mean and needn't be a level. Weight in a distant band can pull a mark far out, and the centre too.", "Densities of states are of both spins, and are converged to about 5%, except beside narrow peaks and in dips. Those at the Fermi level are averaged over about 0.1 eV, so beside a steep edge they take in its tail.", "The rest of the states lies in shells that aren't named, such as most elements' outer s, or in no orbital, as between the atoms. Most metals' empty p shells aren't projected on, so their neighbours' counts and shares take in part of that weight.", "The empty d shell of Sr is projected on for the shares, and not for the counts.", "The d shell of Sr is wide enough to take in part of the neighbours' states, so its weight at the Fermi level can be too high.", "The remaining notes are on the crystal's structure and ground state.", "r²SCAN can give a metal moments that are too large, or that the real one lacks, and can choose the wrong order."], "values": {"filled_shells": {"Mn 3d": {"electrons_per_atom": 5.8, "centre_eV": -2.55, "lower_mark_eV": -4.2, "upper_mark_eV": -0.7}, "Al 3p": {"electrons_per_atom": 2.3, "centre_eV": -3.7, "lower_mark_eV": -7.8, "upper_mark_eV": -0.9}}, "states_at_the_fermi_level_per_eV_per_atom": 0.38, "mean_states_per_eV_per_atom_in_ranges_from_the_fermi_level": {"−1.5 to 0 eV": 0.48, "−0.3 to 0 eV": 0.38, "0 to 0.3 eV": 0.43, "0 to 1.5 eV": 0.5}, "shares_at_the_fermi_level_percent": {"Mn 3d": 39, "Al 3p": 36, "Sr 4d": 7, "the rest": 18}, "states_at_the_fermi_level_per_eV_per_atom_of_its_element": {"Sr 4d": 0.34, "Mn 3d": 0.65, "Al 3p": 0.2}}, "structure": {"cell": {"a": 5.184, "b": 13.022, "c": 6.872, "beta": 111.46}, "sites": [["Sr", "2a", 0, 0, 0], ["Mn", "2d", 0, 0.5, 0.5], ["Mn", "4e", 0.25, 0.25, 0], ["Al", "2c", 0, 0, 0.5], ["Al", "8j", 0.1019, 0.3834, 0.2237], ["Al", "8j", 0.1789, 0.1768, 0.3456]], "relaxed_in": "r²SCAN", "starting_structure": "a calculated one, made by putting other elements into a structure from the Materials Project or the Crystallography Open Database and relaxing it with the learned potential PET-OMat"}, "ground_state": {"method": "r²SCAN", "program": "our DFT code", "energy_above_hull_meV_per_atom": 31, "magnetic_order": "antiferromagnetic"}, "notes_on_the_results": {"notes": ["Within 1.5 eV of the Fermi level the density of states, per eV and atom and averaged over about 0.1 eV, is highest (0.62) at +0.85 eV. Within 1.5 eV of the Fermi level it is lowest (0.35) at −0.10 eV.", "The remaining notes are on the crystal's structure and ground state.", "Against the structure on which the magnetic orders were first compared, the lowest one's relaxation shifts atoms by up to 0.04 Å."]}, "run_times": {"this_property": ["Our DFT code, r²SCAN single point with density of states, 2 runs (26 atoms, 112 k-points, 832-point k-mesh for the density of states, spin-polarised): 1.8 min each on 16 vCPUs (AMD EPYC).", "Of these, the runs added for the analysis of the shells (methods run: r²SCAN) used 29 vCPU-minutes.", "Of these, the runs added for the analysis of the Fermi level (methods run: r²SCAN) used 28 vCPU-minutes.", "A calculation may also rest on runs that weren't added for it."]}}